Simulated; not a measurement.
{"formula": "ScTi2O5", "space_group": "Cc", "property": "relaxed structure and formation energy", "method": {"name": "r²SCAN+U (U = 1.4 eV on Ti)", "program": "dft", "known_error": "On oxides and halides with a U in our tests, it missed measured formation enthalpies by 0.03 eV per atom and volumes by 1% on average. Its competing phases and elements may have used any of our builds. Put on one zero, their energies agreed within 0.13 meV per atom in nine of ten, but about one magnetic run in fifty ended in another state."}, "notes": ["A learned potential took the relaxation's first steps, and DFT finished it. No distortion of lower symmetry was looked for, except any that an order of spins or orbitals brings, so the crystal may be unstable against one.", "The hull is built from a list of measured and predicted phases of these elements, in the same method. Most of those were relaxed by a learned potential and then loosely by DFT, which in a few left the potential's cell as it was.", "The energies of the metals with a U, and of O₂, F₂ and Cl₂, each have a shift that is fitted to measured formation enthalpies.", "A label such as Ti1 counts that element's sites, in the structure's order.", "The formation energy is relative to hcp Sc (ferromagnetic in r²SCAN, unlike the real metal; the moments lower that metal by about 40 meV per Sc atom), Ti's fitted energy and O₂'s fitted energy.", "Our list of phases has no other structure of this formula, so none was compared.", "In our tests on six oxides and oxyhalides of Ti or V with one d electron, the gap in r²SCAN with a U was 0.1 to 0.7 eV too narrow in three, but about 0.8 too wide in the three whose measured gaps are only 0.1 to 0.2 eV.", "r²SCAN+U can choose the wrong magnetic order, or give one to a crystal that really has none.", "A U can give moments to a compound with one d electron that really has none, as it does the metal SrVO₃, and VO₂, whose ions really pair.", "With a U, an order of the d orbitals can distort a crystal far more than it really does."], "caution": "Some of these results are doubtful; see the notes after them.", "structure": {"cell": {"a": 10.246, "b": 5.257, "c": 7.182, "beta": 111.27}, "sites": [["Sc", "4a", 0, 0.0037, 0], ["Ti", "4a", 0.1308, 0.4928, 0.2175], ["Ti", "4a", 0.3664, 0.0014, 0.7769], ["O", "4a", 0.0739, 0.3414, 0.9331], ["O", "4a", 0.1972, 0.1568, 0.6645], ["O", "4a", 0.3073, 0.3276, 0.3299], ["O", "4a", 0.4158, 0.1449, 0.0501], ["O", "4a", 0.493, 0.2875, 0.7489]], "relaxed_in": "r²SCAN+U (U = 1.4 eV on Ti)", "before_relaxation": {"source": "a calculated one from the Alexandria database", "space_group": "C2/c", "cell": {"a": 10.124, "b": 5.301, "c": 7.239, "beta": 110.84}, "sites": [["Sc", "4a", 0, 0, 0], ["Ti", "8f", 0.129, 0.4979, 0.2161], ["O", "4e", 0, 0.2076, 0.25], ["O", "8f", 0.0808, 0.3496, 0.9432], ["O", "8f", 0.1971, 0.1714, 0.6669]]}}, "values": {"formation_energy_eV_per_atom": -3.446, "energy_above_hull_meV_per_atom": 18, "band_gap_eV": 0.71, "gap_is_direct": false, "least_direct_gap_eV": 0.76, "density_g_per_cm3": 4.07, "volume_Å3_per_atom": 11.27, "magnetic_order": "ferromagnetic", "kind_of_order_is_decided_in_this_method": true, "net_moment_μB_per_formula_unit": 1.0, "dimensions_of_bonding": 3, "is_polar": true, "nearest_neighbours_Å": {"Ti–O": 1.82, "Sc–O": 2.05}, "neighbours": {"Sc": "6 O at 2.05 to 2.16 Å [ScO₆ octahedron, angles 77 to 100°]", "Ti1": "6 O at 1.90 to 2.24 Å [TiO₆ octahedron, uneven bonds, angles 75 to 111°]", "Ti2": "6 O at 1.82 to 2.18 Å [TiO₆ octahedron, uneven bonds, angles 78 to 107°]", "O1 and O4": "3 Ti at 1.99 to 2.24 Å and 1 Sc at 2.05 to 2.16 Å", "O2": "2 Ti at 1.82 and 2.05 Å and 1 Sc at 2.11 Å", "O3": "2 Ti at 1.90 and 1.92 Å and 1 Sc at 2.10 Å", "O5": "2 Ti at 2.04 and 2.11 Å and 2 Sc at 2.11 and 2.12 Å"}, "shortest_distances_of_other_pairs_Å": {"Ti–Ti": 2.89, "Sc–Ti": 3.05, "Sc–Sc": 3.59}, "lowest_mixture_of_other_formulas": [{"formula": "Ti3O5", "space_group": "Cmc2_1", "share_of_atoms": 0.5, "formation_energy_eV_per_atom": -3.22, "structure_is_from": "our own calculations"}, {"formula": "Sc2TiO5", "space_group": "Cmc2_1", "share_of_atoms": 0.5, "formation_energy_eV_per_atom": -3.709, "structure_is_from": "the Materials Project"}], "energy_above_that_mixture_meV_per_atom": 18}, "notes_on_the_results": {"notes": ["The crystal's relaxation began in space group C2/c with 16 atoms in the primitive cell, and didn't keep that symmetry.", "Through its 6 O, Sc shares edges with 4 Ti, and corners with 2 Sc (Sc–O–Sc 116°) and 6 Ti. Through its 6 O, each Ti shares a face with 1 Ti, edges with 2 Sc and 1 Ti, and corners with 3 Sc and 4 Ti (Ti–O–Ti 122 to 130°).", "The Ti₃O₅ in the mixture lies 24 meV per atom below a measured form, which is in space group C2/m (COD 2310725).", "Occupations of the d shells' natural orbitals, out of 1 for each spin, with U = 1.4 eV on Ti: Ti2, majority 0.30, 0.28, 0.25, 0.17, 0.16 and minority 0.29, 0.27, 0.18, 0.16, 0.14; Ti1, majority 0.90, 0.23, 0.21, 0.15, 0.12 and minority 0.21, 0.20, 0.12, 0.10, 0.07.", "The electrons with a U may settle in several states, and this is the lowest that a search found in this cell. The orbitals with a U have less symmetry than the starting structure, and the atoms were free to follow.", "The band gap is indirect, from Γ to a point near k = (0.46, 0.31, −0.27). Both edges of the gap belong to the majority spin. The least direct gap within one spin lies at Γ. Here k is in the reciprocal axes of the conventional cell."]}, "run_times": {"relaxation_and_ground_state": ["The learned potential PET-MAD, first guess at the structure, which DFT may not use (16 atoms): 12 s on 4 vCPUs (AMD EPYC).", "r²SCAN+U single point, 7 runs (16 atoms): from 13 s (30 k-points, spin-polarised, light settings) to 27 s (60 k-points, spin-polarised) on 4 vCPUs (AMD EPYC), summing to 2.3 min.", "r²SCAN+U single point, 21 runs: from 8 s (16 atoms, 120 k-points, spin-polarised, light settings) to 80 s (32 atoms, 120 k-points, spin-polarised) on 16 vCPUs (AMD EPYC), summing to 12 min.", "r²SCAN+U search for the lowest filling of the orbitals, 3 runs (16 atoms, 15 k-points, spin-polarised, light settings): 16 to 85 s each on 4 vCPUs (AMD EPYC), summing to 2.4 min.", "r²SCAN+U relaxation, 4 runs (16 atoms): from 16 s (245 k-points, 6 steps) to 66 s (108 k-points, spin-polarised, 16 steps) on 16 vCPUs (AMD EPYC), summing to 2.0 min.", "r²SCAN+U single point with band energies, 2 runs (16 atoms, 245 k-points, spin-polarised): 27 s (bands at 20 k-points) and 72 s (bands at 218 k-points) on 16 vCPUs.", "Together these used 4.4 vCPU-hours."]}}